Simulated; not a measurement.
{"formula": "C7H10Cl2F6N3O4P3", "space_group": "P2_1", "property": "Bader charges", "method": {"name": "r²SCAN+rVV10, with Bader's analysis of the density", "program": "our DFT code", "known_error": "In our tests on over 100 crystals, our DFT code's and VASP's mean charges of an element differed by 0.01 e in the median, and by about 0.3 e at most, in perchlorates, where our DFT code's match a calculation with all the electrons."}, "notes": ["Sites are numbered by element in the order of the structure's list, and are given only where an element's atoms differ by 0.05 e or more.", "A Bader charge is not an oxidation state: in a salt it's usually smaller, and in an alloy it also counts how the atoms share the space.", "Our own script averages the atoms' charges, and gives any maximum of the density on a bond between two like atoms of a non-metal or metalloid to those atoms.", "The remaining notes are on the crystal's structure and ground state.", "In a crystal of molecules, the gap in r²SCAN+rVV10 was typically 35 to 45% narrower than by G₀W₀ in our tests."], "values": {"mean_charges_e": {"C": 0.79, "H": 0.08, "P": 3.63, "O": -1.37, "N": -2.16, "Cl": -0.64, "F": -0.66}, "charges_of_unlike_sites_e": {"C1": 1.24, "C2": 1.23, "C3": 1.22, "C4": 0.49, "C5": 0.49, "C6": 0.41, "C7": 0.44, "H1": 0.11, "H2": 0.08, "H3": 0.11, "H4": 0.11, "H5": 0.05, "H6": 0.08, "H7": 0.1, "H8": 0.07, "H9": 0.06, "H10": 0.06, "P1": 3.56, "P2": 3.75, "P3": 3.57}, "mean_basin_volumes_Å3": {"C": 6.6, "H": 6.1, "P": 3.6, "O": 14.5, "N": 18.1, "Cl": 30.9, "F": 14.9}}, "structure": {"cell": {"a": 7.794, "b": 12.534, "c": 8.499, "beta": 112.17}, "sites": [["C", "2a", 0.0523, 0, 0.0518], ["C", "2a", 0.1612, 0.4991, 0.9959], ["C", "2a", 0.1681, 0.1025, 0.1258], ["C", "2a", 0.1908, 0.1441, 0.3001], ["C", "2a", 0.2415, 0.5067, 0.8593], ["C", "2a", 0.2987, 0.7124, 0.4141], ["C", "2a", 0.3886, 0.8032, 0.9678], ["H", "2a", 0.0572, 0.1637, 0.3054], ["H", "2a", 0.1551, 0.695, 0.3343], ["H", "2a", 0.1948, 0.5789, 0.7836], ["H", "2a", 0.2727, 0.2172, 0.319], ["H", "2a", 0.3445, 0.7863, 0.3739], ["H", "2a", 0.3877, 0.6468, 0.4104], ["H", "2a", 0.3915, 0.5111, 0.9266], ["H", "2a", 0.3664, 0.7663, 0.0742], ["H", "2a", 0.4013, 0.8893, 0.9851], ["H", "2a", 0.5126, 0.7707, 0.955], ["P", "2a", 0.1079, 0.4218, 0.5552], ["P", "2a", 0.213, 0.8158, 0.6378], ["P", "2a", 0.2183, 0.0305, 0.5696], ["O", "2a", 0.195, 0.4127, 0.7574], ["O", "2a", 0.2263, 0.779, 0.8197], ["O", "2a", 0.2902, 0.0678, 0.426], ["O", "2a", 0.3163, 0.7213, 0.5891], ["N", "2a", -0.0004, 0.8154, 0.5171], ["N", "2a", -0.0013, 0.032, 0.4973], ["N", "2a", 0.3238, 0.9244, 0.6476], ["Cl", "2a", 0.3088, 0.1472, 0.7433], ["Cl", "2a", 0.3357, 0.4291, 0.4979], ["F", "2a", 0.0767, 0.9794, 0.9049], ["F", "2a", 0.096, 0.1829, 0.0136], ["F", "2a", 0.127, 0.9181, 0.16], ["F", "2a", 0.2203, 0.4067, 0.0826], ["F", "2a", 0.2335, 0.5813, 0.1053], ["F", "2a", 0.3402, 0.08, 0.1271]], "relaxed_in": "r²SCAN+rVV10", "starting_structure": "a measured one from the Crystallography Open Database"}, "ground_state": {"method": "r²SCAN+rVV10", "program": "our DFT code", "energy_above_hull_meV_per_atom": 380, "magnetic_order": "none"}, "run_times": {"this_property": ["Our DFT code, r²SCAN+rVV10 single point with Bader charges (70 atoms, 48 k-points): 1.7 min on 16 vCPUs (Intel Xeon)."]}}